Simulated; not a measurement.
{"formula": "ZnBeSi2N4", "space_group": "I-4", "property": "effective masses", "method": {"name": "r²SCAN without spin–orbit coupling or phonons, as the bare bands' conductivity masses, averaged over each edge's carriers at 300 K", "program": "The DFT code and BoltzTraP2 26.3.1", "known_error": "In our tests against HSE06 with spin–orbit coupling, r²SCAN's mean masses were 8% off for the electrons of 12 semiconductors and 13% off for the holes of nine, which were mostly too light."}, "notes": ["A carrier's mass is the harmonic mean over directions.", "The distance to the next band is the least at one k-point, among the states within 0.1 eV of the edge.", "Coordinates of k are in the reciprocal axes of the conventional cell.", "The remaining notes are on the crystal's structure and ground state.", "The gap in r²SCAN is typically 20 to 30% too narrow, by our tests."], "structure": {"cell": {"a": 4.24, "c": 8.256}, "sites": [["Zn", "2a", 0, 0, 0], ["Be", "2c", 0, 0.5, 0.25], ["Si", "2b", 0, 0, 0.5], ["Si", "2d", 0, 0.5, 0.75], ["N", "8g", 0.219, 0.2311, 0.6336]], "relaxed_in": "r²SCAN", "starting_structure": "a calculated one from the Open Quantum Materials Database"}, "values": {"electron_mass_mₑ": 0.44, "electron_masses_by_direction_mₑ": {"in the ab plane": 0.37, "along c": 0.7}, "electron_density_of_states_mass_mₑ": 0.46, "effective_density_of_conduction_states_at_300_K_per_cm3": 7.9e+18, "conduction_bottom_at": "Γ", "distance_to_the_next_conduction_band_eV": 0.96, "hole_mass_mₑ": 2.2, "hole_masses_by_direction_mₑ": {"in the ab plane": 1.5, "along c": 26}, "hole_density_of_states_mass_mₑ": 5.3, "effective_density_of_valence_states_at_300_K_per_cm3": 3e+20, "valence_top_at": "zone-boundary point k = (0.5, 0.5, 0)", "distance_to_the_next_valence_band_eV": 0.13}, "ground_state": {"method": "r²SCAN", "program": "dft", "energy_above_hull_meV_per_atom": 51, "magnetic_order": "none"}, "run_times": {"this_property": ["r²SCAN single point with band energies, 5 runs (8 atoms, 128 k-points): from 6 s (bands at 118 k-points) to 19 s (bands at 307 k-points) on 4 vCPUs (AMD EPYC), summing to 62 s.", "BoltzTraP2, band interpolation and Boltzmann transport (8 atoms, 5 bands, 645 irreducible k-points): 11 s on 4 vCPUs (AMD EPYC).", "Together these used 4.9 vCPU-minutes."]}}